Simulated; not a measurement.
{"formula": "BaCo2Ge2", "space_group": "I4/mmm", "property": "electric field gradients and quadrupole couplings", "method": {"name": "r²SCAN", "program": "dft", "known_error": "In our tests on 74 crystals, none a known magnet or with a U, 83 quadrupole couplings lay typically 10% from the measured ones, but small ones can be far off, and in four salts with nearly degenerate d orbitals Fe's Mössbauer splittings were mostly 1.6 to 3 times too large."}, "notes": ["The gradients are for atoms at rest. Vzz is the tensor's principal value of largest size. A coupling is the size of eQVzz/h, for the isotope's tabulated quadrupole moment Q (Stone, IAEA, INDC(NDS)-0833, 2021).", "The gradients are those of the magnetic state, whose order, uneven filling of the orbitals or slight distortion can give a site a gradient or an asymmetry that the structure's symmetry forbids. Where it makes a site's atoms differ, the largest is given. An NQR line leaves out the hyperfine field of that order, which would split it.", "The remaining notes are on the crystal's structure and ground state.", "r²SCAN puts the magnetic metals Cr, Fe and Co too low in energy beside many of their compounds, so one that has been made can seem unstable, most of all where that element is among its competing phases.", "r²SCAN can give a metal moments that are too large, or that the real one lacks, and can choose the wrong order."], "caution": "Some of these results are doubtful; see the notes after them.", "values": {"sites": {"Ba": {"Vzz_1e21_V_per_m2": -10.3, "asymmetry": 0.3, "isotope": "137Ba", "quadrupole_coupling_size_MHz": 58.8, "highest_NQR_line_MHz": 29.8}, "Co": {"Vzz_1e21_V_per_m2": 1.55, "asymmetry": 0.15, "Vzz_axis": "at right angles to c", "isotope": "59Co", "quadrupole_coupling_size_MHz": 15.7, "highest_NQR_line_MHz": 3.37}, "Ge": {"Vzz_1e21_V_per_m2": 8.22, "asymmetry": 0.21, "isotope": "73Ge", "quadrupole_coupling_size_MHz": 39.0, "highest_NQR_line_MHz": 6.47}}}, "structure": {"cell": {"a": 4.106, "c": 11.968}, "sites": [["Ba", "2a", 0, 0, 0], ["Co", "4d", 0, 0.5, 0.25], ["Ge", "4e", 0, 0, 0.3439]], "relaxed_in": "r²SCAN", "starting_structure": "a calculated one from the Materials Project"}, "ground_state": {"method": "r²SCAN", "program": "dft", "energy_above_hull_meV_per_atom": 53, "magnetic_order": "antiferromagnetic"}, "notes_on_the_results": {"notes": ["By Löwdin's projections, Co's d orbitals hold 7.87 electrons, and dxy + dx²−y² − (dxz + dyz)/2 − dz² is +0.12, with z along the axis of Vzz. These counts move charge from anions to cations, so they compare only between sites with like neighbours, and to about 0.03 electron. A positive imbalance makes Vzz more positive, but uneven p orbitals, which aren't counted, often outweigh it.", "At Ba and Ge, a coarser mesh of k-points may change the gradient by up to a quarter, or by 0.04 × 10²¹ V/m² where it is small.", "The remaining notes are on the crystal's structure and ground state.", "In its magnetic order, a distortion strains the crystal by up to 0.6%, which is averaged out in the structure that is given."]}, "run_times": {"this_property": ["r²SCAN single point with electric field gradients, 2 runs (10 atoms, spin-polarised): 54 s (972 k-points) and 2.3 min (1,890 k-points) on 16 vCPUs (AMD EPYC).", "r²SCAN single point (10 atoms, 512 k-points, spin-polarised): 3.8 min on 16 vCPUs (AMD EPYC).", "Together these used 1.9 vCPU-hours."]}}